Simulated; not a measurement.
{"formula": "BaSrCeZrO6", "space_group": "P-1", "property": "Bader charges", "method": {"name": "r²SCAN, with Bader's analysis of the density", "program": "our DFT code", "known_error": "In our tests on over 100 crystals, our DFT code's and VASP's mean charges of an element differed by 0.01 e in the median, and by about 0.3 e at most, in perchlorates, where our DFT code's match a calculation with all the electrons."}, "notes": ["A Bader charge is not an oxidation state: in a salt it's usually smaller, and in an alloy it also counts how the atoms share the space.", "Our own script averages the atoms' charges, and gives any maximum of the density on a bond between two like atoms of a non-metal or metalloid to those atoms.", "The remaining notes are on the crystal's structure and ground state.", "The gap in r²SCAN is typically 20 to 30% too narrow, by our tests."], "caution": "The crystal's structure or ground state is in some doubt; see the notes after the results.", "structure": {"cell": {"a": 6.021, "b": 6.04, "c": 8.517, "alpha": 90.22, "beta": 90.17, "gamma": 89.8}, "sites": [["Ba", "2i", 0.0056, 0.5212, 0.75], ["Sr", "2i", 0.4943, 0.0296, 0.7511], ["Ce", "1a", 0, 0, 0], ["Ce", "1h", 0.5, 0.5, 0.5], ["Zr", "1b", 0, 0, 0.5], ["Zr", "1e", 0.5, 0.5, 0], ["O", "2i", 0.0827, -0.0045, 0.2584], ["O", "2i", 0.2112, 0.2734, 0.5309], ["O", "2i", 0.2254, 0.2902, 0.9713], ["O", "2i", 0.2758, 0.7929, 0.5489], ["O", "2i", 0.2972, 0.7804, 0.9526], ["O", "2i", 0.436, 0.5412, 0.2415]], "relaxed_in": "r²SCAN", "starting_structure": "a calculated one from the Materials Project"}, "values": {"mean_charges_e": {"Ba": 1.56, "Sr": 1.63, "Ce": 2.32, "Zr": 2.64, "O": -1.36}, "mean_basin_volumes_Å3": {"Ba": 22.7, "Sr": 17.6, "Ce": 15.3, "Zr": 10.1, "O": 14.9}}, "ground_state": {"method": "r²SCAN", "program": "our DFT code", "energy_above_hull_meV_per_atom": 37, "magnetic_order": "none"}, "notes_on_the_results": {"notes": ["The remaining notes are on the crystal's structure and ground state.", "Learned potentials relaxed some other structures of this formula and put them higher, and DFT didn't calculate them, so one may still be lower."]}, "run_times": {"this_property": ["Our DFT code, r²SCAN single point with Bader charges (20 atoms, 108 k-points): 27 s on 16 vCPUs (Intel Xeon)."]}}